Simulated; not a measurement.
{"formula": "RbAgTcCl6", "space_group": "P-31c", "property": "electric field gradients and quadrupole couplings", "method": {"name": "r²SCAN+rVV10", "program": "dft", "known_error": "In our tests on 74 crystals, none a known magnet or with a U, 83 quadrupole couplings lay typically 10% from the measured ones, but small ones can be far off, and in four salts with nearly degenerate d orbitals Fe's Mössbauer splittings were mostly 1.6 to 3 times too large."}, "notes": ["The gradients are for atoms at rest. Vzz is the tensor's principal value of largest size. A coupling is the size of eQVzz/h, for the isotope's tabulated quadrupole moment Q (Stone, IAEA, INDC(NDS)-0833, 2021).", "The gradients are those of the magnetic state, whose order, uneven filling of the orbitals or slight distortion can give a site a gradient or an asymmetry that the structure's symmetry forbids. Where it makes a site's atoms differ, the largest is given. An NQR line leaves out the hyperfine field of that order, which would split it.", "The remaining notes are on the crystal's structure and ground state.", "Without a U, the gap in r²SCAN+rVV10 of a compound with moments on an open d shell can be several times too narrow.", "r²SCAN+rVV10 can choose the wrong magnetic order, or give one to a crystal that really has none."], "values": {"sites": {"Rb": {"Vzz_1e21_V_per_m2": -1.83, "asymmetry": 0.01, "isotope": "87Rb", "quadrupole_coupling_size_MHz": 5.9, "highest_NQR_line_MHz": 2.95}, "Ag": {"Vzz_1e21_V_per_m2": 2.51, "asymmetry": 0.0}, "Tc": {"Vzz_1e21_V_per_m2": -0.156, "asymmetry": 0.05, "isotope": "99Tc", "quadrupole_coupling_size_MHz": 0.487, "highest_NQR_line_MHz": 0.081}, "Cl": {"Vzz_1e21_V_per_m2": 14.4, "asymmetry": 0.31, "Vzz_axis": "towards a neighbouring Tc", "isotope": "35Cl", "quadrupole_coupling_size_MHz": 28.5, "highest_NQR_line_MHz": 14.5}}}, "structure": {"cell": {"a": 6.756, "c": 13.534}, "sites": [["Rb", "2b", 0, 0, 0], ["Ag", "2c", "1/3", "2/3", 0.25], ["Tc", "2d", "2/3", "1/3", 0.25], ["Cl", "12i", 0.0408, 0.3904, 0.6485]], "relaxed_in": "r²SCAN+rVV10", "starting_structure": "a calculated one from the Alexandria database"}, "ground_state": {"method": "r²SCAN+rVV10", "program": "dft", "energy_above_hull_meV_per_atom": 69, "magnetic_order": "antiferromagnetic"}, "notes_on_the_results": {"notes": ["By Löwdin's projections, Cl's p orbital along the axis of Vzz holds 1.66 electrons, and the two across it 1.91 each on average. These counts move charge from anions to cations, so they compare only between sites with like neighbours, and to about 0.03 electron. In our tests such counts followed large changes of a gradient, but not always those of about 10%."]}, "run_times": {"this_property": ["r²SCAN+rVV10 single point with electric field gradients (36 atoms, 54 k-points, spin-polarised): 56 s on 16 vCPUs (Intel Xeon).", "r²SCAN+rVV10 single point (36 atoms, 54 k-points, spin-polarised): 98 s on 16 vCPUs (Intel Xeon).", "Together these used 41 vCPU-minutes."]}}